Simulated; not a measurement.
{"formula": "K2CaThTe4", "space_group": "P2/m", "property": "band gap", "method": {"name": "HSE06, without phonons or spin–orbit coupling, but for the values that name the coupling", "program": "dft", "known_error": "In our tests on 150 semiconductors to which it gave 1 to 4 eV, HSE06 missed the measured gap by 0.3 eV on average, and was up to about 1 eV too narrow in ionic ones."}, "notes": ["The change that spin–orbit coupling makes to the gap is from HSE06 made self-consistent with it.", "In our tests on 16 gaps under 4 eV, HSE06 with the coupling was 0.2 eV narrower than measured on average, and it can be 1 eV narrower in an ionic crystal."], "values": {"band_gap_eV": 1.94, "gap_type": "direct", "valence_top_at": "Γ", "conduction_bottom_at": "Γ", "least_direct_gap_eV": 1.94, "band_gap_with_spin_orbit_eV": 1.69, "least_direct_gap_with_spin_orbit_eV": 1.69}, "structure": {"cell": {"a": 7.902, "b": 4.611, "c": 8.498, "beta": 108.09}, "sites": [["K", "1a", 0, 0, 0], ["K", "1e", 0.5, 0.5, 0], ["Ca", "1f", 0, 0.5, 0.5], ["Th", "1g", 0.5, 0, 0.5], ["Te", "2m", 0.2453, 0, 0.7147], ["Te", "2n", 0.2658, 0.5, 0.2829]], "relaxed_in": "r²SCAN+rVV10", "starting_structure": "a calculated one from the Alexandria database"}, "ground_state": {"method": "r²SCAN+rVV10", "program": "dft", "energy_above_hull_meV_per_atom": 4, "band_gap_eV": 1.67, "band_gap_with_spin_orbit_eV": 1.45, "magnetic_order": "none"}, "run_times": {"this_property": ["HSE06 single point with band energies (8 atoms, 45 k-points, bands at 6 k-points): 24 s on 16 vCPUs (Intel Xeon).", "HSE06 single point (8 atoms, 12 k-points): 7 s on 16 vCPUs (Intel Xeon).", "HSE06+SOC single point (8 atoms, 12 k-points): 62 s on 16 vCPUs (Intel Xeon).", "Together these used 25 vCPU-minutes."]}}